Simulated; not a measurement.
{"formula": "YIrSb", "space_group": "Pnma", "property": "relaxed structure and formation energy", "method": {"name": "r²SCAN", "program": "our DFT code", "known_error": "On compounds other than oxides and halides in our tests, it missed measured formation enthalpies by 0.06 eV per atom and volumes by 1.6% on average. Its competing phases and elements may have used any of our builds. Put on one zero, their energies agreed within 0.13 meV per atom in nine of ten, but about one magnetic run in fifty ended in another state."}, "notes": ["A learned potential took the relaxation's first steps, and DFT finished it. No distortion of lower symmetry was looked for, except any that an order of spins or orbitals brings, so the crystal may be unstable against one.", "The values with spin–orbit coupling rest on a further run, with no atom moved. All the others leave it out. In our tests on six compounds, our DFT code and VASP differed by 0.01 eV per atom on average in the coupling's effect on the formation energy.", "The hull is built from a list of measured and predicted phases of these elements, in the same method. Most of those were relaxed by a learned potential and then loosely by DFT, which in a few left the potential's cell as it was.", "In our tests the cohesive energies of 22 transition metals missed by 0.4 eV per atom on average, and a compound carries its elements' errors in proportion.", "The states at the Fermi level are averaged over about 0.1 eV.", "The formation energy is relative to hcp Y (ferromagnetic in r²SCAN, unlike the real metal; the moments lower that metal by about 40 meV per Y atom), fcc Ir and rhombohedral Sb.", "Our list of phases has no other structure of this formula, so none was compared."], "structure": {"cell": {"a": 7.18, "b": 4.496, "c": 7.886}, "sites": [["Y", "4c", 0.011, 0.25, 0.1942], ["Ir", "4c", 0.2936, 0.25, 0.9124], ["Sb", "4c", 0.1795, 0.25, 0.5894]], "relaxed_in": "r²SCAN", "before_relaxation": {"source": "a calculated one, made by putting other elements into a structure from the Materials Project or the Crystallography Open Database and relaxing it with the learned potential PET-OMat", "space_group": "Pnma", "cell": {"a": 7.178, "b": 4.548, "c": 7.897}, "sites": [["Y", "4c", 0.0113, 0.25, 0.1928], ["Ir", "4c", 0.2874, 0.25, 0.9124], ["Sb", "4c", 0.1761, 0.25, 0.5879]]}}, "values": {"formation_energy_eV_per_atom": -1.015, "energy_above_hull_meV_per_atom": 0, "cohesive_energy_eV_per_atom": 5.61, "band_gap_eV": 0.0, "states_at_fermi_level_per_eV_per_atom": 0.43, "unenhanced_sommerfeld_coefficient_mJ_per_K2_per_mol_of_atoms": 1.01, "density_g_per_cm3": 10.51, "volume_Å3_per_atom": 21.22, "magnetic_order": "none", "formation_energy_with_spin_orbit_eV_per_atom": -1.0, "band_gap_with_spin_orbit_eV": 0.0, "states_at_fermi_level_with_spin_orbit_per_eV_per_atom": 0.44, "dimensions_of_bonding": 3, "is_polar": false, "nearest_neighbours_Å": {"Ir–Sb": 2.65, "Y–Ir": 3.01}, "neighbours": {"Y": "6 Ir at 3.01 to 3.47 Å, 6 Sb (2 at 3.14, 3 at 3.27 and 1 at 3.34 Å) and 4 Y (2 at 3.70 and 2 at 3.80 Å)", "Ir": "4 Sb (2 at 2.65, 1 at 2.68 and 1 at 2.77 Å) and 6 Y at 3.01 to 3.47 Å", "Sb": "4 Ir (2 at 2.65, 1 at 2.68 and 1 at 2.77 Å) and 6 Y (2 at 3.14, 3 at 3.27 and 1 at 3.34 Å)"}, "shortest_distances_of_other_pairs_Å": {"Sb–Sb": 3.7, "Ir–Ir": 3.97}, "lowest_mixture_of_other_formulas": [{"formula": "YIr2", "space_group": "Fd-3m", "share_of_atoms": 0.4, "formation_energy_eV_per_atom": -0.872, "structure_is_from": "the Materials Project"}, {"formula": "YSb", "space_group": "Fm-3m", "share_of_atoms": 0.4, "formation_energy_eV_per_atom": -1.399, "structure_is_from": "the Materials Project"}, {"formula": "IrSb2", "space_group": "P2_1/c", "share_of_atoms": 0.2, "formation_energy_eV_per_atom": -0.434, "structure_is_from": "the Materials Project"}], "energy_above_that_mixture_meV_per_atom": -19}, "notes_on_the_results": {"notes": ["The relaxed crystal is itself among the listed phases, one built by analogy with a form of SmIrSb.", "No lower state came from starting with parallel or opposed spins."]}, "run_times": {"relaxation_and_ground_state": ["Our DFT code, r²SCAN single point, 9 runs (12 atoms): from 10 s (144 k-points, light settings) to 40 s (144 k-points, spin-polarised, light settings) on 4 vCPUs (AMD EPYC), summing to 3.2 min.", "Our DFT code, r²SCAN single point, 4 runs: from 10 s (12 atoms, 360 k-points) to 31 s (24 atoms, 80 k-points, spin-polarised, light settings) on 16 vCPUs (AMD EPYC), summing to 75 s.", "Our DFT code, r²SCAN relaxation (12 atoms, 160 k-points, 6 steps): 18 s on 16 vCPUs (AMD EPYC).", "Our DFT code, r²SCAN single point with band energies (12 atoms, 168 k-points, bands at 176 k-points): 13 s on 16 vCPUs (AMD EPYC).", "Our DFT code, r²SCAN single point with density of states (12 atoms, 108 k-points, 864-point k-mesh for the density of states): 13 s on 16 vCPUs (AMD EPYC).", "Our DFT code, r²SCAN+SOC single point with density of states (12 atoms, 108 k-points, 864-point k-mesh for the density of states): 56 s on 16 vCPUs (AMD EPYC).", "Together these used 60 vCPU-minutes."]}}